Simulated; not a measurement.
{"formula": "CuAuTe2", "space_group": "I-42d", "property": "orbital make-up of the electronic states", "method": {"name": "r²SCAN+rVV10, with Löwdin's projections of the states", "program": "our DFT code", "known_error": "In our tests on 61 crystals, our DFT code and VASP agreed within 0.05 eV on a centre and 1 point on a share nine times in ten, but another choice of orbitals often changes a share by 10 to 60% of itself, and typically moves a centre by 0.1 eV, or by 0.3 for an early metal's d and 0.7 for a metal's p."}, "notes": ["Our DFT code projects the states on free atoms' orbitals, made orthogonal by Löwdin's method, and our own script averages over energy, so counts and shares are approximate.", "A shell's centre is the mean energy of the middle 80% of its filled states, over all its element's atoms, and its marks are the means around their 10% and 90% points. Its count includes its share of the bonds, so a formally empty shell has one too.", "Energies are from the Fermi level, and states are counted down to −12 eV, or −17 for Te 5s and Te 5p. A shell may have gaps between its marks, so its centre is a mean and needn't be a level. Weight in a distant band can pull a mark far out, and the centre too.", "Densities of states are of both spins, and are converged to about 5%, except beside narrow peaks and in dips. Those at the Fermi level are averaged over about 0.1 eV, so beside a steep edge they take in its tail.", "The rest of the states lies in shells that aren't named, such as most elements' outer s, or in no orbital, as between the atoms. Most metals' empty p shells aren't projected on, so their neighbours' counts and shares take in part of that weight.", "These states are calculated without spin–orbit coupling, which would split Au 5d and Te 5p."], "structure": {"cell": {"a": 6.066, "c": 11.616}, "sites": [["Cu", "4a", 0, 0, 0], ["Au", "4b", 0, 0, 0.5], ["Te", "8d", 0.226, 0.25, 0.125]], "relaxed_in": "r²SCAN+rVV10", "starting_structure": "a calculated one from the Alexandria database"}, "values": {"filled_shells": {"Cu 3d": {"electrons_per_atom": 9.7, "centre_eV": -2.86, "lower_mark_eV": -3.9, "upper_mark_eV": -1.6}, "Au 5d": {"electrons_per_atom": 9.6, "centre_eV": -4.35, "lower_mark_eV": -5.4, "upper_mark_eV": -2.2}, "Te 5s": {"electrons_per_atom": 1.8, "centre_eV": -11.56, "lower_mark_eV": -12.2, "upper_mark_eV": -6.9}, "Te 5p": {"electrons_per_atom": 4.5, "centre_eV": -3.05, "lower_mark_eV": -5.4, "upper_mark_eV": -0.5}}, "states_at_the_fermi_level_per_eV_per_atom": 0.67, "mean_states_per_eV_per_atom_in_ranges_from_the_fermi_level": {"−1.5 to 0 eV": 0.79, "−0.3 to 0 eV": 0.65, "0 to 0.3 eV": 0.6, "0 to 1.5 eV": 0.33}, "shares_at_the_fermi_level_percent": {"Te 5p": 68, "Au 5d": 12, "Cu 3d": 12, "Te 5s": 1, "the rest": 6}, "states_at_the_fermi_level_per_eV_per_atom_of_its_element": {"Cu 3d": 0.32, "Au 5d": 0.33, "Te 5s": 0.017, "Te 5p": 0.91}}, "ground_state": {"method": "r²SCAN+rVV10", "program": "our DFT code", "energy_above_hull_meV_per_atom": 96, "magnetic_order": "none"}, "notes_on_the_results": {"notes": ["Within 1.5 eV of the Fermi level the density of states, per eV and atom and averaged over about 0.1 eV, is highest (0.91) at the lower end of that range. Within 1.5 eV of the Fermi level it is lowest (0.027) at the upper end of that range."]}, "run_times": {"this_property": ["Our DFT code, r²SCAN+rVV10 single point with density of states (8 atoms, 7×7×7 k-mesh, 12×12×12 k-mesh for the density of states): 71 s on 16 vCPUs (Intel Xeon)."]}}